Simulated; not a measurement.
{"formula": "Ge3Sb2O9", "space_group": "P6_3/m", "property": "point defect", "of": {"defect": "O vacancy", "site": ["O", "6h", 0.2649, 0.1917, 0.25]}, "method": {"name": "r²SCAN+rVV10 supercell at one k-point, searched from several starting structures in PBEsol, corrected for its size, and set against HSE06's band edges", "program": "VASP 6.6.1, with our DFT code for the band edges and the permittivity, and pydefect 0.10.1 for the correction", "known_error": "Seven anion vacancies' levels were 0.6 eV from measured ones on average; formation energies were 0.5 eV off for Schottky and Frenkel pairs, nearly all in halides, and a like calculation of neutral oxygen vacancies was 0.8 eV off."}, "notes": ["Charges from +2 to −2 were calculated, in a supercell of 84 atoms whose images lie 9.5 Å apart. There, at one mean-value k-point, away from Γ, VASP relaxed 13 defect structures with PBEsol, and then, with r²SCAN+rVV10, the best at each charge that the defect held. A relaxation stops, often at its first step in the second functional, once it is predicted to gain under 4 meV more in the first or 8 meV in the second, and that gain is counted. One that runs out of steps may have up to 50 meV left. The size correction (after Kumagai and Oba) uses a static permittivity of 6.8 to 9.0 by axis.", "The remaining notes are on the crystal's structure and ground state.", "The gap in r²SCAN+rVV10 is typically 20 to 30% too narrow, by our tests."], "caution": "Some of these results are doubtful; see the notes after them.", "structure": {"cell": {"a": 7.061, "c": 9.54}, "sites": [["Ge", "6h", 0.0815, 0.29, 0.25], ["Sb", "4f", "1/3", "2/3", 0.5184], ["O", "6h", 0.2649, 0.1917, 0.25], ["O", "12i", 0.0976, 0.433, 0.0985]], "relaxed_in": "r²SCAN+rVV10", "starting_structure": "a measured one from the Crystallography Open Database"}, "values": {"host_band_gap_eV": 4.47, "stable_charges": [0, -1, -2], "transition_levels": [{"charges": "0/-1", "above_valence_band_eV": 3.45, "below_conduction_band_eV": 1.02}, {"charges": "-1/-2", "above_valence_band_eV": 3.74, "below_conduction_band_eV": 0.73}], "formation_energy_with_fermi_level_at_valence_band_top_eV": {"0": 0.99, "-1": 4.44, "-2": 8.18}, "formation_energy_with_fermi_level_in_mid_gap_eV": 0.99, "growth_for_these_energies": {"favours_the_defect": "most", "chemical_potentials_from_elements_at_0_K_eV": {"O": -2.42}, "in_equilibrium_with": ["the phases into which the crystal would decompose, in its place", "elemental Sb", "solid Sb₂O₃ from the Materials Project"]}, "opposite_growth": {"chemical_potentials_from_elements_at_0_K_eV": {"O": -2.18}, "in_equilibrium_with": ["the phases into which the crystal would decompose, in its place", "solid Sb₂O₃ from the Materials Project", "solid SbO₂ from the Materials Project"], "adds_to_formation_energy_eV": 0.24}, "unpaired_electrons": {"0": 0, "-1": 1, "-2": 0}, "capture_of_a_carrier": {"charge_before": -1, "captures": "hole", "zero_phonon_line_eV": 3.45, "relaxation_energy_eV": 1.07, "mean_phonon_energy_meV": 59, "huang_rhys_factor": null, "classical_barrier_to_nonradiative_capture_eV": 1.32, "emission_peak_if_radiative_eV": 2.38, "emission_width_at_300_K_eV": 0.66}}, "ground_state": {"method": "r²SCAN+rVV10", "program": "our DFT code", "energy_above_hull_meV_per_atom": 54, "magnetic_order": "none"}, "notes_on_the_results": {"notes": ["From another starting structure this defect rearranged the whole cell, so a lower form exists, its energies are upper limits, and its levels may be wrong.", "Aligned by the mean electrostatic potential, HSE06's valence-band top lies 0.50 eV below r²SCAN+rVV10's, and its conduction-band bottom 0.37 eV above r²SCAN+rVV10's, whose gap is 3.60 eV with the supercell's settings. These values leave out spin–orbit coupling, which narrows the ground state's gap by 0.02 eV. Unless it is said below, a deep level stays put while those edges move, so its depth changes by that edge's shift.", "At a charge of 0, its 2 nearest Ge (at first 1.76 Å away) move about 0.25 Å inwards. At a charge of −1, with one unpaired electron and 53% of the atoms' spin on two Ge, its 2 nearest Ge (at first 1.76 Å away) move about 0.2 Å inwards. At a charge of −2, its 2 nearest Ge (at first 1.76 Å away) move about 0.2 Å inwards.", "These energies put the crystal 54 meV per atom above its competing phases of other formulas, so it is taken as level with them, which narrows the chemical potentials' range or fixes them.", "At a charge of −1 the defect can capture a hole from the valence-band top, which frees 3.45 eV. The atoms then move, by 4.9 amu^½ Å in mass-weighted distance, and give 1.07 eV to phonons, so the emission peaks at 2.38 eV. Of that relaxation, 0.27 eV is the correction for the cell's size, mostly for the ions' polarisation beyond it. The motion and its forces are only those within the cell. By the forces that set off that motion, the phonons' mean energy is 59 meV, and so the Huang–Rhys factor is 18. That makes the band 0.59 eV wide at half its height in the cold, and 0.66 eV at 300 K. The two states' parabolas cross 1.3 eV up, which is the classical barrier to capture without light. Any error in HSE06's gap passes into these energies. Stiff modes rule the phonons' mean energy, and far softer ones the atoms' motion, so that Huang–Rhys factor can't be trusted. In our tests in GaN, this method's emission peaks were 0.15 to 0.9 eV too low.", "It didn't settle on every site, so a lower one may have been missed.", "O₂ is taken as no richer than at 1000 K and 1 bar, and all else is at 0 K. With the Fermi level less than 0.38 eV below the conduction-band bottom its energy is below zero, so it would form until it had pushed the Fermi level back. No growth is in equilibrium with so unstable a crystal. Its own atoms' chemical potentials are on average 0.05 eV higher than those that are used, and one element's may be many times that, which would shift the formation energies, but not the levels.", "HSE06 often makes so wide a gap too narrow, by a few tenths of an eV or, in the widest, by over 2 eV, so levels may lie further from one edge or both than is given, and one just inside the true gap may be missed. The edges' error also passes into the formation energies of charged states, and of those with a shallow or localised carrier."]}, "run_times": {"this_property": ["Our DFT code, r²SCAN single point (28 atoms, 48 k-points): 13 s on 4 vCPUs (AMD EPYC).", "Our DFT code, r²SCAN single point (28 atoms, 108 k-points): 10 s on 16 vCPUs (AMD EPYC).", "Our DFT code, r²SCAN single point with band energies, 3 runs (28 atoms, 48 k-points): from 8 s (bands at 14 k-points) to 14 s (bands at 39 k-points) on 16 vCPUs (AMD EPYC), summing to 31 s.", "Our DFT code, HSE06 single point with band energies (28 atoms, 18 k-points, bands at 1 k-point): 85 s on 16 vCPUs (Intel Xeon).", "Our DFT code, r²SCAN single point with band energies (28 atoms, 48 k-points, bands at 4 k-points): 11 s on 4 vCPUs (AMD EPYC).", "Our DFT code, r²SCAN DFPT Γ-point phonons, permittivity and Born charges with their ground state (28 atoms, 48 k-points, further k-points of its own for the field's response): 7 s on one H100 GPU.", "pydefect, finite-size charge corrections, 13 runs: 2 to 3 s each on 4 vCPUs (AMD EPYC), summing to 30 s.", "Its runs, timed or not, include those on the perfect crystal, and any on an element, but not those behind its hull of competing phases."]}}